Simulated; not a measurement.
{"pair": "B–Cr", "atomic_numbers": [5, 24], "series": ["Short-range repulsion between B and another atom", "Short-range repulsion between Cr and another atom"], "about": "The energy of two neutral atoms as they're pushed together, over that of the separate atoms in the same method. It sets how an ion scatters and slows in plasma etching, sputtering and implantation. Each value is that of the lowest electronic state found with the nuclei at rest. A real collision can be too fast to stay in that state, and can eject electrons, and in a solid the neighbours change the last few eV.", "method": "All-electron calculations in PySCF, spin-unrestricted, with scalar relativity (spin-free X2C), Gaussian nuclei, density fitting and no spin–orbit coupling. The basis is Dyall's uncontracted all-electron triple-zeta one, to which we added even-tempered diffuse functions, and d and f functions in its gaps. It has no counterpoise correction. Of the functionals, r²SCAN is the main one, and only ωB97M-V has a term for dispersion.", "search": "At each distance r²SCAN searched the spins and the numbers of filled σ, π, δ and φ orbitals, in the like double-zeta basis, with real orbitals and the symmetry C2v. It moved one electron at a time, tried the neighbouring distances' configurations and orbitals, and tried opposite spins on the two atoms. The other methods ranked up to twelve of its configurations within 2 eV of its lowest, in that basis. Its own lowest few and each of theirs were then run in the triple-zeta basis, where each method gives its lowest. They all start from r²SCAN's orbitals, so they can miss a state that it puts higher or lacks, as where Hartree–Fock would part the two spins further, or slide into another of the same symmetry. No solution's stability was tested, so one may be a saddle point, and too high. For each free atom, up to eight within 2 eV were run in every method. A d-block atom was also run from every high-spin filling of its s and d orbitals, and of their hybrids. Under about 100 eV, Hartree–Fock then made a like search of its own for the pair, and gives the lower of its two results. MP2 and CCSD(T) weren't run on that search's states.", "correlated_methods": "CCSD(T) is unrestricted MP2 in the triple-zeta basis, plus the difference between CCSD(T) and MP2 in the double-zeta one, without its highest empty orbitals. For the pair it's the lowest over the configurations that are lowest in r²SCAN, ωB97M-V or MP2. A run with an amplitude over 0.6 has broken down, and isn't counted, for the pair or for an atom. CCSD(T) also needs the same Hartree–Fock determinant in both bases. So under 100 eV it isn't given where a jump in the difference between their MP2 correlation energies suggests otherwise, as at about 0.2% of points. MP2 and CCSD(T) correlate all 29 electrons.", "formulas": "ZBL, Kr–C and Molière aren't calculations of this pair. They're the general screened Coulomb formulas that simulators of sputtering and implantation use, with the last two on Firsov's screening length, as in SDTrimSP's manual (Mutzke et al., report IPP 2019-02).", "numerical_checks": "A sample of 89 pairs was searched again, about twice as widely. Atoms with open d shells are the hardest to search, and there is one such atom in 39 of those pairs, and two in 14. Of the sample's 1845 distances, the second search was over 0.05 eV lower at 5 (at worst by 0.08 eV, for Mg–La at 2.2 Å, or 4% of its energy of 2.11 eV), and the first at 4 (at worst by 0.12 eV, for Br–Zr at 2 Å, or 7.1% of its energy of -1.67 eV). At 24 test geometries of 12 pairs, a much finer grid, exact integrals on the same density, and dropping fewer nearly dependent functions each moved r²SCAN's repulsion by at most 0.004 eV, and at most 0.7%.", "lab_check": "This sort of pair hasn't been checked against measurements, which we have only for pairs of noble gases. Pairs of noble gases missed our check against 26 curves of 14 pairs, which were fitted to the scattering of fast beams between 1954 and 1974, and mostly come from one review (Leonas, Sov. Phys. Usp. 15, 266 (1973)). At the middles of those curves, from 0.4 to 78 eV, r²SCAN's closest approach is off by a mean 5.4% (the mark was 5%, the signed mean is +3.7% and the worst 13%), CCSD(T)'s by 5.4% and the ZBL formula's by 9.7%. In its changes between pairs, of a mean 0.61 Å, r²SCAN is off by 21% (the mark was a third), with the right sign in 219 of the 222 over 0.1 Å.", "free_atoms_in_r²SCAN": {"B": {"spin": 1, "highest_filled_level_eV": -4.58}, "Cr": {"spin": 6, "highest_filled_level_eV": -3.82}}, "energies_eV": [{"distance_Å": 0.1, "r²SCAN": 8767.4, "LDA": 8760.0, "PBE0": 8766.8, "ωB97M-V": 8768.3, "Hartree–Fock": 8775.3, "MP2": 8765.3, "CCSD(T)": 8768.3, "ZBL": 8612.7, "Kr–C": 8865.7, "Molière": 8463.3}, {"distance_Å": 0.125, "r²SCAN": 6148.9, "LDA": 6141.3, "PBE0": 6148.2, "ωB97M-V": 6149.5, "Hartree–Fock": 6156.9, "MP2": 6148.0, "CCSD(T)": 6150.1, "ZBL": 6003.2, "Kr–C": 6190.1, "Molière": 5920.8}, {"distance_Å": 0.15, "r²SCAN": 4524.7, "LDA": 4517.1, "PBE0": 4524.2, "ωB97M-V": 4525.5, "Hartree–Fock": 4533.0, "MP2": 4525.0, "CCSD(T)": 4526.5, "ZBL": 4391.5, "Kr–C": 4542.1, "Molière": 4350.6}, {"distance_Å": 0.2, "r²SCAN": 2649.6, "LDA": 2642.8, "PBE0": 2649.2, "ωB97M-V": 2650.2, "Hartree–Fock": 2656.6, "MP2": 2649.7, "CCSD(T)": 2650.9, "ZBL": 2579.7, "Kr–C": 2696.7, "Molière": 2593.0}, {"distance_Å": 0.25, "r²SCAN": 1650.8, "LDA": 1645.1, "PBE0": 1650.6, "ωB97M-V": 1651.1, "Hartree–Fock": 1656.5, "MP2": 1650.3, "CCSD(T)": 1651.4, "ZBL": 1642.8, "Kr–C": 1743.4, "Molière": 1690.8}, {"distance_Å": 0.3, "r²SCAN": 1081.8, "LDA": 1076.6, "PBE0": 1081.6, "ωB97M-V": 1082.0, "Hartree–Fock": 1086.9, "MP2": 1081.0, "CCSD(T)": 1082.0, "ZBL": 1103.8, "Kr–C": 1191.1, "Molière": 1172.8}, {"distance_Å": 0.35, "r²SCAN": 743.0, "LDA": 738.1, "PBE0": 742.9, "ωB97M-V": 743.2, "Hartree–Fock": 748.0, "MP2": 742.1, "CCSD(T)": 743.3, "ZBL": 771.3, "Kr–C": 846.0, "Molière": 850.9}, {"distance_Å": 0.4, "r²SCAN": 532.1, "LDA": 527.3, "PBE0": 531.9, "ωB97M-V": 532.3, "Hartree–Fock": 537.1, "MP2": 531.2, "CCSD(T)": 532.4, "ZBL": 555.6, "Kr–C": 618.5, "Molière": 638.5}, {"distance_Å": 0.45, "r²SCAN": 393.3, "LDA": 388.8, "PBE0": 393.3, "ωB97M-V": 393.6, "Hartree–Fock": 398.2, "MP2": 392.7, "CCSD(T)": 393.9, "ZBL": 410.3, "Kr–C": 462.5, "Molière": 491.4}, {"distance_Å": 0.5, "r²SCAN": 295.9, "LDA": 291.6, "PBE0": 295.9, "ωB97M-V": 296.1, "Hartree–Fock": 300.3, "MP2": 295.5, "CCSD(T)": 296.7, "ZBL": 309.2, "Kr–C": 352.3, "Molière": 385.7}, {"distance_Å": 0.6, "r²SCAN": 167.6, "LDA": 163.9, "PBE0": 167.4, "ωB97M-V": 167.7, "Hartree–Fock": 171.5, "MP2": 167.4, "CCSD(T)": 168.3, "ZBL": 184.4, "Kr–C": 213.5, "Molière": 248.0}, {"distance_Å": 0.7, "r²SCAN": 93.49, "LDA": 90.38, "PBE0": 93.35, "ωB97M-V": 93.44, "Hartree–Fock": 97.33, "MP2": 93.45, "CCSD(T)": 94.1, "ZBL": 115.7, "Kr–C": 135.5, "Molière": 165.8}, {"distance_Å": 0.8, "r²SCAN": 52.54, "LDA": 49.72, "PBE0": 52.57, "ωB97M-V": 52.52, "Hartree–Fock": 56.73, "MP2": 52.64, "CCSD(T)": 53.23, "ZBL": 75.41, "Kr–C": 89.2, "Molière": 113.8}, {"distance_Å": 0.9, "r²SCAN": 29.82, "LDA": 27.39, "PBE0": 29.95, "ωB97M-V": 29.82, "Hartree–Fock": 34.35, "MP2": 29.55, "CCSD(T)": 30.48, "ZBL": 50.61, "Kr–C": 60.43, "Molière": 79.59}, {"distance_Å": 1.0, "r²SCAN": 17.13, "LDA": 15.03, "PBE0": 17.27, "ωB97M-V": 17.1, "Hartree–Fock": 21.47, "MP2": 16.73, "CCSD(T)": 17.65, "ZBL": 34.77, "Kr–C": 41.91, "Molière": 56.42}, {"distance_Å": 1.1, "r²SCAN": 9.894, "LDA": 8.064, "PBE0": 10.07, "ωB97M-V": 9.888, "Hartree–Fock": 14.21, "MP2": 9.548, "CCSD(T)": 10.33, "ZBL": 24.35, "Kr–C": 29.62, "Molière": 40.43}, {"distance_Å": 1.2, "r²SCAN": 5.552, "LDA": 3.862, "PBE0": 5.791, "ωB97M-V": 5.525, "Hartree–Fock": 9.852, "MP2": 5.507, "CCSD(T)": 5.976, "ZBL": 17.34, "Kr–C": 21.26, "Molière": 29.22}, {"distance_Å": 1.3, "r²SCAN": 2.83, "LDA": 1.182, "PBE0": 3.115, "ωB97M-V": 2.836, "Hartree–Fock": 6.959, "MP2": 3.518, "CCSD(T)": 3.259, "ZBL": 12.52, "Kr–C": 15.45, "Molière": 21.27}, {"distance_Å": 1.4, "r²SCAN": 1.121, "LDA": -0.445, "PBE0": 1.43, "ωB97M-V": 1.312, "Hartree–Fock": 4.904, "MP2": 0.518, "CCSD(T)": 1.522, "ZBL": 9.151, "Kr–C": 11.35, "Molière": 15.58}, {"distance_Å": 1.5, "r²SCAN": 0.098, "LDA": -1.409, "PBE0": 0.409, "ωB97M-V": 0.332, "Hartree–Fock": 3.419, "MP2": 0.472, "CCSD(T)": 0.46, "ZBL": 6.769, "Kr–C": 8.41, "Molière": 11.47}, {"distance_Å": 1.6, "r²SCAN": -0.53, "LDA": -1.879, "PBE0": -0.194, "ωB97M-V": -0.202, "Hartree–Fock": 2.318, "MP2": 0.463, "CCSD(T)": -0.117, "ZBL": 5.061, "Kr–C": 6.275, "Molière": 8.48}], "closest_approach": {"about": "The turning point of a head-on collision with that energy in the centre-of-mass frame, by interpolating each method's energies.", "values": [{"energy_eV": 1, "distance_Å": {"r²SCAN": 1.409, "LDA": 1.309, "PBE0": 1.437, "ωB97M-V": 1.427, "MP2": 1.359, "CCSD(T)": 1.443, "ZBL": 2.227, "Kr–C": 2.267, "Molière": 2.34}, "formulas'_errors_in_%_of_r²SCAN's_distance": {"ZBL": 58.0, "Kr–C": 60.8, "Molière": 66.1}, "of_the_methods_but_Hartree–Fock": {"spread_in_%_of_r²SCAN's_distance": 9.5, "against_ZBL": "all stop the atoms closer together"}}, {"energy_eV": 3, "distance_Å": {"r²SCAN": 1.292, "LDA": 1.227, "PBE0": 1.306, "ωB97M-V": 1.292, "Hartree–Fock": 1.534, "MP2": 1.313, "CCSD(T)": 1.312, "ZBL": 1.789, "Kr–C": 1.861, "Molière": 1.954}, "formulas'_errors_in_%_of_r²SCAN's_distance": {"ZBL": 38.4, "Kr–C": 44.0, "Molière": 51.2}, "of_the_methods_but_Hartree–Fock": {"spread_in_%_of_r²SCAN's_distance": 6.6, "against_ZBL": "all stop the atoms closer together"}}, {"energy_eV": 10, "distance_Å": {"r²SCAN": 1.098, "LDA": 1.067, "PBE0": 1.101, "ωB97M-V": 1.098, "Hartree–Fock": 1.196, "MP2": 1.092, "CCSD(T)": 1.106, "ZBL": 1.371, "Kr–C": 1.442, "Molière": 1.545}, "formulas'_errors_in_%_of_r²SCAN's_distance": {"ZBL": 24.9, "Kr–C": 31.3, "Molière": 40.7}, "of_the_methods_but_Hartree–Fock": {"spread_in_%_of_r²SCAN's_distance": 3.6, "against_ZBL": "all stop the atoms closer together"}}, {"energy_eV": 30, "distance_Å": {"r²SCAN": 0.899, "LDA": 0.885, "PBE0": 0.9, "ωB97M-V": 0.899, "Hartree–Fock": 0.928, "MP2": 0.897, "CCSD(T)": 0.903, "ZBL": 1.041, "Kr–C": 1.096, "Molière": 1.192}, "formulas'_errors_in_%_of_r²SCAN's_distance": {"ZBL": 15.8, "Kr–C": 21.9, "Molière": 32.6}, "of_the_methods_but_Hartree–Fock": {"spread_in_%_of_r²SCAN's_distance": 2.0, "against_ZBL": "all stop the atoms closer together"}}, {"energy_eV": 100, "distance_Å": {"r²SCAN": 0.688, "LDA": 0.683, "PBE0": 0.688, "ωB97M-V": 0.688, "Hartree–Fock": 0.695, "MP2": 0.688, "CCSD(T)": 0.689, "ZBL": 0.733, "Kr–C": 0.772, "Molière": 0.836}, "formulas'_errors_in_%_of_r²SCAN's_distance": {"ZBL": 6.5, "Kr–C": 12.1, "Molière": 21.4}, "of_the_methods_but_Hartree–Fock": {"spread_in_%_of_r²SCAN's_distance": 0.9, "against_ZBL": "all stop the atoms closer together"}}, {"energy_eV": 300, "distance_Å": {"r²SCAN": 0.4976, "LDA": 0.4951, "PBE0": 0.4976, "ωB97M-V": 0.4977, "Hartree–Fock": 0.5, "MP2": 0.4974, "CCSD(T)": 0.4981, "ZBL": 0.506, "Kr–C": 0.531, "Molière": 0.556}, "formulas'_errors_in_%_of_r²SCAN's_distance": {"ZBL": 1.6, "Kr–C": 6.7, "Molière": 11.7}, "of_the_methods_but_Hartree–Fock": {"spread_in_%_of_r²SCAN's_distance": 0.6, "against_ZBL": "all stop the atoms closer together"}}, {"energy_eV": 1000, "distance_Å": {"r²SCAN": 0.31, "LDA": 0.3094, "PBE0": 0.31, "ωB97M-V": 0.31, "Hartree–Fock": 0.3107, "MP2": 0.3099, "CCSD(T)": 0.31, "ZBL": 0.3133, "Kr–C": 0.325, "Molière": 0.3241}, "formulas'_errors_in_%_of_r²SCAN's_distance": {"ZBL": 1.1, "Kr–C": 4.8, "Molière": 4.5}, "of_the_methods_but_Hartree–Fock": {"spread_in_%_of_r²SCAN's_distance": 0.2, "against_ZBL": "all stop the atoms closer together"}}, {"energy_eV": 3000, "distance_Å": {"r²SCAN": 0.1877, "LDA": 0.1875, "PBE0": 0.1877, "ωB97M-V": 0.1877, "Hartree–Fock": 0.1879, "MP2": 0.1877, "CCSD(T)": 0.1877, "ZBL": 0.1848, "Kr–C": 0.1889, "Molière": 0.1848}, "formulas'_errors_in_%_of_r²SCAN's_distance": {"ZBL": -1.5, "Kr–C": 0.7, "Molière": -1.5}, "of_the_methods_but_Hartree–Fock": {"spread_in_%_of_r²SCAN's_distance": 0.1, "against_ZBL": "all stop the atoms farther apart"}}]}, "momentum_transfer_cross_section": {"about": "The classical scattering integral of 1 − cos θ over the impact area, at that energy in the centre-of-mass frame, by our own quadrature. A calculated curve counts only where it's positive, so the pair's attraction is left out. The nuclear stopping is the energy that the moving atom loses to one at rest, integrated over the impact area, and so is that area times half its loss in a head-on collision. It's for the elements' mean masses, and leaves out electronic stopping.", "values": [{"energy_eV": 100, "area_Å²": {"r²SCAN": 1.78, "LDA": 1.75, "PBE0": 1.78, "ωB97M-V": 1.78, "MP2": 1.78, "CCSD(T)": 1.78, "ZBL": 2.13, "Kr–C": 2.36, "Molière": 2.8}, "formulas'_errors_in_%_of_r²SCAN's_area": {"ZBL": 19.9, "Kr–C": 33.1, "Molière": 57.7}, "nuclear_stopping": {"B on Cr": {"energy_in_the_laboratory_eV": 121, "eV_Å²": {"r²SCAN": 61.2, "ZBL": 73.3}}, "Cr on B": {"energy_in_the_laboratory_eV": 581, "eV_Å²": {"r²SCAN": 294.0, "ZBL": 353.0}}}}, {"energy_eV": 300, "area_Å²": {"r²SCAN": 1.0, "LDA": 0.992, "PBE0": 1.0, "ωB97M-V": 1.0, "MP2": 1.0, "CCSD(T)": 1.0, "ZBL": 1.06, "Kr–C": 1.17, "Molière": 1.34}, "formulas'_errors_in_%_of_r²SCAN's_area": {"ZBL": 5.9, "Kr–C": 17.2, "Molière": 33.5}, "nuclear_stopping": {"B on Cr": {"energy_in_the_laboratory_eV": 362, "eV_Å²": {"r²SCAN": 103.0, "ZBL": 110.0}}, "Cr on B": {"energy_in_the_laboratory_eV": 1743, "eV_Å²": {"r²SCAN": 498.0, "ZBL": 527.0}}}}, {"energy_eV": 1000, "area_Å²": {"r²SCAN": 0.426, "LDA": 0.424, "PBE0": 0.426, "ωB97M-V": 0.426, "MP2": 0.426, "CCSD(T)": 0.426, "ZBL": 0.436, "Kr–C": 0.476, "Molière": 0.496}, "formulas'_errors_in_%_of_r²SCAN's_area": {"ZBL": 2.4, "Kr–C": 11.7, "Molière": 16.3}, "nuclear_stopping": {"B on Cr": {"energy_in_the_laboratory_eV": 1208, "eV_Å²": {"r²SCAN": 147.0, "ZBL": 150.0}}, "Cr on B": {"energy_in_the_laboratory_eV": 5810, "eV_Å²": {"r²SCAN": 705.0, "ZBL": 723.0}}}}, {"energy_eV": 3000, "area_Å²": {"r²SCAN": 0.169, "LDA": 0.168, "PBE0": 0.169, "ωB97M-V": 0.169, "MP2": 0.169, "CCSD(T)": 0.169, "ZBL": 0.167, "Kr–C": 0.178, "Molière": 0.174}, "formulas'_errors_in_%_of_r²SCAN's_area": {"ZBL": -0.8, "Kr–C": 5.3, "Molière": 3.0}, "nuclear_stopping": {"B on Cr": {"energy_in_the_laboratory_eV": 3624, "eV_Å²": {"r²SCAN": 174.0, "ZBL": 173.0}}, "Cr on B": {"energy_in_the_laboratory_eV": 17430, "eV_Å²": {"r²SCAN": 839.0, "ZBL": 832.0}}}}]}, "electronic_states": {"about": "In r²SCAN. The screening is the energy as a share of the bare nuclei's repulsion. The spin is the excess of electrons with one spin over those with the other, or 2S. Where S² is well over S(S + 1), the determinant mixes several spin states, and its spin needn't be the true ground state's. Other methods' spins are given where their lowest configuration's differs. A dipole is positive if the second atom's end is. The next configuration's energy is over the lowest's, and is given only where one that was run lies within 1 eV. It has to differ in its numbers of σ, π, δ or φ electrons, or of doubly filled orbitals.", "values": [{"distance_Å": 0.1, "screening": 0.507, "electrons": "13 σ, 12 π, 4 δ", "spin": 1, "S²": 0.75, "highest_filled_level_eV": -2.51, "dipole_D": 1.89, "next_configuration_eV": 0.23, "starts_tried": 13}, {"distance_Å": 0.125, "screening": 0.445, "electrons": "14 σ, 12 π, 3 δ", "spin": 1, "S²": 0.75, "highest_filled_level_eV": -4.85, "dipole_D": 3.08, "next_configuration_eV": 0.5, "starts_tried": 15}, {"distance_Å": 0.15, "screening": 0.393, "electrons": "14 σ, 12 π, 3 δ", "spin": 1, "S²": 0.75, "highest_filled_level_eV": -4.9, "dipole_D": 3.03, "next_configuration_eV": 0.95, "starts_tried": 7}, {"distance_Å": 0.2, "screening": 0.307, "electrons": "14 σ, 12 π, 3 δ", "spin": 1, "S²": 0.75, "highest_filled_level_eV": -4.96, "dipole_D": 2.8, "starts_tried": 7}, {"distance_Å": 0.25, "screening": 0.239, "electrons": "14 σ, 12 π, 3 δ", "spin": 1, "S²": 0.75, "highest_filled_level_eV": -4.98, "dipole_D": 2.55, "starts_tried": 7}, {"distance_Å": 0.3, "screening": 0.188, "electrons": "14 σ, 12 π, 3 δ", "spin": 1, "S²": 0.75, "highest_filled_level_eV": -4.62, "dipole_D": 2.3, "starts_tried": 10}, {"distance_Å": 0.35, "screening": 0.151, "electrons": "14 σ, 12 π, 3 δ", "spin": 1, "S²": 0.75, "highest_filled_level_eV": -3.49, "dipole_D": 2.0, "starts_tried": 13}, {"distance_Å": 0.4, "screening": 0.123, "electrons": "14 σ, 12 π, 3 δ", "spin": 1, "S²": 0.75, "highest_filled_level_eV": -2.48, "dipole_D": 1.7, "starts_tried": 15}, {"distance_Å": 0.45, "screening": 0.102, "electrons": "14 σ, 12 π, 3 δ", "spin": 1, "S²": 0.75, "highest_filled_level_eV": -1.75, "dipole_D": 1.53, "spin_in_other_methods": {"Hartree–Fock": 3}, "starts_tried": 15}, {"distance_Å": 0.5, "screening": 0.0856, "electrons": "14 σ, 12 π, 3 δ", "spin": 1, "S²": 0.75, "highest_filled_level_eV": -1.3, "dipole_D": 1.54, "spin_in_other_methods": {"Hartree–Fock": 3}, "next_configuration_eV": 0.76, "starts_tried": 16}, {"distance_Å": 0.6, "screening": 0.0582, "electrons": "15 σ, 12 π, 2 δ", "spin": 3, "S²": 3.75, "highest_filled_level_eV": -2.92, "dipole_D": -3.04, "spin_in_other_methods": {"LDA": 1, "MP2": 1}, "next_configuration_eV": 0.13, "starts_tried": 17}, {"distance_Å": 0.7, "screening": 0.0379, "electrons": "15 σ, 12 π, 2 δ", "spin": 3, "S²": 3.76, "highest_filled_level_eV": -3.09, "dipole_D": -2.87, "next_configuration_eV": 0.58, "starts_tried": 17}, {"distance_Å": 0.8, "screening": 0.0243, "electrons": "15 σ, 12 π, 2 δ", "spin": 3, "S²": 3.78, "highest_filled_level_eV": -3.33, "dipole_D": -1.49, "starts_tried": 19}, {"distance_Å": 0.9, "screening": 0.0155, "electrons": "15 σ, 12 π, 2 δ", "spin": 3, "S²": 3.79, "highest_filled_level_eV": -4.03, "dipole_D": 1.56, "starts_tried": 16}, {"distance_Å": 1.0, "screening": 0.00992, "electrons": "15 σ, 12 π, 2 δ", "spin": 3, "S²": 3.79, "highest_filled_level_eV": -3.84, "dipole_D": 3.3, "starts_tried": 15}, {"distance_Å": 1.1, "screening": 0.0063, "electrons": "15 σ, 12 π, 2 δ", "spin": 3, "S²": 3.8, "highest_filled_level_eV": -3.81, "dipole_D": 4.1, "next_configuration_eV": 0.72, "starts_tried": 15}, {"distance_Å": 1.2, "screening": 0.00386, "electrons": "15 σ, 12 π, 2 δ", "spin": 3, "S²": 3.81, "highest_filled_level_eV": -3.76, "dipole_D": 4.42, "spin_in_other_methods": {"LDA": 1, "ωB97M-V": 1, "MP2": 1}, "next_configuration_eV": 0.39, "starts_tried": 21}, {"distance_Å": 1.3, "screening": 0.00213, "electrons": "15 σ, 12 π, 2 δ", "spin": 3, "S²": 3.82, "highest_filled_level_eV": -3.71, "dipole_D": 4.59, "spin_in_other_methods": {"LDA": 1, "ωB97M-V": 1, "MP2": 1}, "next_configuration_eV": 0.32, "starts_tried": 20}, {"distance_Å": 1.4, "screening": 0.000908, "electrons": "15 σ, 12 π, 2 δ", "spin": 3, "S²": 3.86, "highest_filled_level_eV": -3.72, "dipole_D": 4.75, "spin_in_other_methods": {"MP2": 1}, "next_configuration_eV": 0.37, "starts_tried": 20}, {"distance_Å": 1.5, "screening": 8.52e-05, "electrons": "15 σ, 12 π, 2 δ", "spin": 3, "S²": 3.97, "highest_filled_level_eV": -3.82, "dipole_D": 4.94, "spin_in_other_methods": {"MP2": 1}, "next_configuration_eV": 0.42, "starts_tried": 21}, {"distance_Å": 1.6, "screening": -0.000491, "electrons": "16 σ, 11 π, 2 δ", "spin": 5, "S²": 8.93, "highest_filled_level_eV": -4.65, "dipole_D": 1.89, "spin_in_other_methods": {"LDA": 3, "ωB97M-V": 3, "CCSD(T)": 3}, "next_configuration_eV": 0.07, "starts_tried": 17}]}, "convergence_with_the_basis": [{"distance_Å": 0.2, "r²SCAN_eV": {"double_zeta": 2656.5, "triple_zeta": 2649.6, "quadruple_zeta": 2649.2}, "triple_over_quadruple_in_%": 0.0}, {"distance_Å": 0.5, "r²SCAN_eV": {"double_zeta": 300.1, "triple_zeta": 295.9, "quadruple_zeta": 295.6}, "triple_over_quadruple_in_%": 0.1}, {"distance_Å": 0.9, "r²SCAN_eV": {"double_zeta": 30.32, "triple_zeta": 29.82, "quadruple_zeta": 29.78}, "triple_over_quadruple_in_%": 0.2}, {"distance_Å": 1.3, "r²SCAN_eV": {"double_zeta": 2.92, "triple_zeta": 2.83, "quadruple_zeta": 2.809}, "triple_over_quadruple_in_%": 0.7}], "against_VASP": {"about": "How close VASP's PAW files can come. These are other runs than those above: r²SCAN without spin and with Fermi smearing of 0.3 eV, for the pair and its atoms, so that both codes treat spin and occupations alike. The values are free energies. VASP had its PBE-made files, a cubic box of 11 Å and the stated cutoff. Its error is against PySCF with all electrons, and includes those of its frozen cores, its overlapping spheres, its cutoff and its box, and that of PySCF's basis. The box's reached 3.5% in tests with Cs, at 3 eV. VASP's error is given as a percentage only where the all-electron repulsion is over 3 eV. A null is a run that didn't converge or finish, as VASP's may not where its spheres overlap far.", "values": [{"distance_Å": 0.6, "all_electrons_eV": 163.0, "VASP_eV": {"B and Cr at 400 eV": 108.0, "B and Cr_pv at 400 eV": 174.6, "B_h_GW and Cr_sv_GW at 900 eV": 114.0}, "error_in_%": {"B and Cr at 400 eV": -33.7, "B and Cr_pv at 400 eV": 7.1, "B_h_GW and Cr_sv_GW at 900 eV": -30.1}}, {"distance_Å": 0.7, "all_electrons_eV": 89.25, "VASP_eV": {"B and Cr at 400 eV": 67.06, "B and Cr_pv at 400 eV": 100.9, "B_h_GW and Cr_sv_GW at 900 eV": 66.44}, "error_in_%": {"B and Cr at 400 eV": -24.9, "B and Cr_pv at 400 eV": 13.0, "B_h_GW and Cr_sv_GW at 900 eV": -25.6}}, {"distance_Å": 0.8, "all_electrons_eV": 48.74, "VASP_eV": {"B and Cr at 400 eV": 41.58, "B and Cr_pv at 400 eV": 57.16, "B_h_GW and Cr_sv_GW at 900 eV": 40.33}, "error_in_%": {"B and Cr at 400 eV": -14.7, "B and Cr_pv at 400 eV": 17.3, "B_h_GW and Cr_sv_GW at 900 eV": -17.3}}, {"distance_Å": 0.9, "all_electrons_eV": 26.71, "VASP_eV": {"B and Cr at 400 eV": 24.91, "B and Cr_pv at 400 eV": 30.86, "B_h_GW and Cr_sv_GW at 900 eV": 23.69}, "error_in_%": {"B and Cr at 400 eV": -6.7, "B and Cr_pv at 400 eV": 15.5, "B_h_GW and Cr_sv_GW at 900 eV": -11.3}}, {"distance_Å": 1.0, "all_electrons_eV": 13.93, "VASP_eV": {"B and Cr at 400 eV": 13.82, "B and Cr_pv at 400 eV": 15.59, "B_h_GW and Cr_sv_GW at 900 eV": 12.96}, "error_in_%": {"B and Cr at 400 eV": -0.8, "B and Cr_pv at 400 eV": 12.0, "B_h_GW and Cr_sv_GW at 900 eV": -6.9}}, {"distance_Å": 1.1, "all_electrons_eV": 6.24, "VASP_eV": {"B and Cr at 400 eV": 6.623, "B and Cr_pv at 400 eV": 7.037, "B_h_GW and Cr_sv_GW at 900 eV": 6.017}, "error_in_%": {"B and Cr at 400 eV": 6.1, "B and Cr_pv at 400 eV": 12.8, "B_h_GW and Cr_sv_GW at 900 eV": -3.6}}, {"distance_Å": 1.2, "all_electrons_eV": 1.611, "VASP_eV": {"B and Cr at 400 eV": 2.097, "B and Cr_pv at 400 eV": 2.196, "B_h_GW and Cr_sv_GW at 900 eV": 1.581}}, {"distance_Å": 1.3, "all_electrons_eV": -1.153, "VASP_eV": {"B and Cr at 400 eV": -0.716, "B and Cr_pv at 400 eV": -0.671, "B_h_GW and Cr_sv_GW at 900 eV": -1.148}}, {"distance_Å": 1.4, "all_electrons_eV": -2.763, "VASP_eV": {"B and Cr at 400 eV": -2.433, "B and Cr_pv at 400 eV": -2.407, "B_h_GW and Cr_sv_GW at 900 eV": -2.748}}, {"distance_Å": 1.5, "all_electrons_eV": -3.638, "VASP_eV": {"B and Cr at 400 eV": -3.425, "B and Cr_pv at 400 eV": -3.4, "B_h_GW and Cr_sv_GW at 900 eV": -3.617}}, {"distance_Å": 1.6, "all_electrons_eV": -4.042, "VASP_eV": {"B and Cr at 400 eV": -3.921, "B and Cr_pv at 400 eV": -3.881, "B_h_GW and Cr_sv_GW at 900 eV": -4.015}}, {"distance_Å": 1.8, "all_electrons_eV": -4.063, "VASP_eV": {"B and Cr at 400 eV": -4.034, "B and Cr_pv at 400 eV": -3.964, "B_h_GW and Cr_sv_GW at 900 eV": -4.031}}]}, "run_times": ["a free atom's levels in PySCF, in r²SCAN and then Hartree–Fock, to choose its frozen core, 2 runs (1 atoms): 2 to 7 s each on 16 vCPUs (AMD EPYC).", "all-electron runs of a free atom in PySCF: a search of its configurations in r²SCAN, and then LDA, PBE0, ωB97M-V, Hartree–Fock, MP2 and CCSD(T), 2 runs (1 atoms): 6 to 78 s each on 16 vCPUs (AMD EPYC, Intel Xeon).", "all-electron runs of the pair at each distance in PySCF: a search of its configurations in r²SCAN, and then LDA, PBE0, ωB97M-V, Hartree–Fock, MP2 and CCSD(T) (2 atoms): 3,054 s on 16 vCPUs (AMD EPYC).", "a search of the pair's configurations, in all-electron Hartree–Fock in PySCF (2 atoms): 333 s on 16 vCPUs (AMD EPYC).", "all-electron runs of a free atom in PySCF, from each high-spin filling of its s and d orbitals: r²SCAN, LDA, PBE0, ωB97M-V, Hartree–Fock, MP2 and CCSD(T) (1 atoms): 167 s on 16 vCPUs (AMD EPYC).", "all-electron r²SCAN single points without spin in PySCF, of the pair and its atoms (2 atoms): 88 s on 16 vCPUs (AMD EPYC)."]}